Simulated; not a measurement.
{"about": "The threshold displacement energy is the least kinetic energy that one atom of a crystal has to be given for a defect to be left behind. It decides which ions and electrons damage the crystal in plasma etching, ion implantation and electron microscopy, and it depends strongly on the direction of the kick.", "case": "W, bonded to 6 S, in WS2 (2H structure), kicked in one direction (about 3° off [1 1 −2 0], 46° from pointing at a bonded neighbour)", "series": ["Displacing W, bonded to 6 S, in WS2 (2H structure), as the kick's direction (indexed in hexagonal axes) changes", "Displacing an atom A, bonded to 6 X, in crystals AX2 of the 2H structure, with the kick's direction fixed (about 3° off [1 1 −2 0], 46° from pointing at a bonded neighbour), as the crystal changes"], "method": "Born–Oppenheimer molecular dynamics in r²SCAN, in VASP (plane waves to 300 eV, the PAW files W_sv, S, the Γ point alone, no spin, and Gaussian smearing of 0.1 eV), in a cell of 168 atoms at the lattice constants of r²SCAN+rVV10. One atom of the relaxed crystal is given the kick, and our own velocity Verlet integrator moves the atoms on VASP's forces. Friction on the half of the atoms that lie farthest from the kick stands in for the rest of the crystal. A trajectory ends once every atom is back on a site of its own element, though not necessarily its first one, or once the damage has stopped changing. What is left is then relaxed, and counts as damage if an atom is still out of place and the cell lies over 0.5 eV above the perfect one. The kick is raised in strides of 20%, or more while no atom gets far, and the first stride that leaves damage is halved. Where an atom first went over 1.8 bonds and came back, at under two thirds of the threshold, the kicks 9.5% on either side are tried too. This direction was run again in a slightly larger cell of another shape. The first, which other directions use, repeats along the kick after only five metal atoms, and in MoS2 and WS2 kicks slid that whole endless row, which passed for damage. This is the bulk crystal, in which the next layer stops an atom that would leave a monolayer.", "limits": "The nuclei are classical and start at rest, with no thermal or zero-point motion, which would blur the threshold. The electrons stay in their lowest state without spin, so excited states and doping play no part. The cell as a whole is neutral, though a vacancy and an interstitial in it can take opposite charges. Damage counts as lasting if it's still there at the end, however small the barrier to its healing, so much of it may not survive at room temperature. A stronger kick doesn't always leave more damage, and a narrow window of damage can be missed between the kicks that were tried, or below them.", "tests_of_the_method": "The cell's size, the friction and the rules for ending a trajectory were tested without DFT, on 180 thresholds in eight classical models of Si, diamond, SiC, GaN, CdTe, quartz and MgO, against longer runs in cells of about 4,000 atoms with no friction, and with the damage relaxed in both. Of the thresholds for any damage, 60% were the same and 86% within 20%, but 8% differed by over a factor of 1.5, and those for a vacancy and an interstitial did about as well. In the same models a search in steps of 9.5% found a lower window of damage in a tenth of the cases, a median 30% lower. The PAW files' errors at short range are from two free atoms' energy in r²SCAN, in VASP at 400 eV, less that with all electrons, in PySCF. Of 24 relaxed vacancy–interstitial pairs that were drawn at random (in Al2O3, AlN, GaAs, Ge, MgO, Si3N4, SiC, SiGe, SiO2), and run for 0.5 ps at about 250 K, 24 lasted. ", "lab_check": "In crystals of this sort these thresholds haven't been checked against measurements. In oxides, the same method's least thresholds for O came out 60% and 72% under two measured ones.", "crystal_in_r²SCAN": {"name": "WS2 (2H structure)", "axes_in_which_directions_are_indexed_Å": {"a": [3.173, 0.0, 0.0], "b": [-1.587, 2.748, 0.0], "c": [0.0, 0.0, 12.453]}, "volume_per_atom_Å³": 18.1, "masses_Da": {"W": 183.84, "S": 32.06}, "shortest_distance_between_the_supercell's_images_Å": 15.0, "the_struck_atom's_bonds_Å": {"S": [2.41, 2.41, 2.41, 2.41, 2.41, 2.41]}, "note": "The cell, and so its axes and volume, are r²SCAN+rVV10's.", "the_struck_atom's_Bader_charge": 1.37, "mean_Bader_charges": {"W": 1.37, "S": -0.68}}, "direction": {"name": "about 3° off [1 1 −2 0], 46° from pointing at a bonded neighbour", "unit_vector": [0.502, 0.863, 0.052], "atoms_near_its_line": [{"element": "S", "ahead_Å": 1.5, "aside_Å": 1.88}, {"element": "S", "ahead_Å": 1.66, "aside_Å": 1.74}, {"element": "W", "ahead_Å": 3.17, "aside_Å": 0.17}, {"element": "S", "ahead_Å": 3.26, "aside_Å": 2.29}, {"element": "S", "ahead_Å": 4.67, "aside_Å": 2.03}, {"element": "S", "ahead_Å": 4.83, "aside_Å": 1.61}]}, "threshold_displacement_energy_in_r²SCAN": {"for_any_lasting_damage": {"eV": 44.8, "between_eV": [42.8, 46.9]}, "for_a_vacancy_and_an_interstitial": {"eV": 49.1, "between_eV": [46.9, 51.4]}, "about": "Each is the middle of the two kicks that it lies between. The second needs an empty site: one that is left over when as many sites as possible are each given an atom of their own, within 0.8 of their shortest bond, or 0.65 for an atom of another element that has a nearer site. The second is usually sought up to three times the first, or 153 eV. The first also counts switched bonds and swapped atoms, if they cost over 0.5 eV. Either counts damage among any of the crystal's elements, and not only the struck one."}, "kicks_tried_in_r²SCAN": [{"kick_eV": 6.91, "outcome": "no damage: the crystal healed", "farthest_move_of_the_struck_atom_Å": 0.84, "most_kinetic_energy_of_another_atom_eV": 0.6, "fs": 59, "steps": 14, "drift_in_energy_as_percent_of_the_kick": 0.2}, {"kick_eV": 11.9, "outcome": "no damage: the crystal healed", "farthest_move_of_the_struck_atom_Å": 1.14, "most_kinetic_energy_of_another_atom_eV": 1.6, "fs": 183, "steps": 39, "drift_in_energy_as_percent_of_the_kick": -0.2}, {"kick_eV": 17.2, "outcome": "no damage: the crystal healed", "farthest_move_of_the_struck_atom_Å": 1.37, "most_kinetic_energy_of_another_atom_eV": 4.1, "fs": 184, "steps": 43, "drift_in_energy_as_percent_of_the_kick": -0.2}, {"kick_eV": 24.8, "outcome": "no damage: the crystal healed", "farthest_move_of_the_struck_atom_Å": 1.89, "most_kinetic_energy_of_another_atom_eV": 8.4, "fs": 480, "steps": 116, "drift_in_energy_as_percent_of_the_kick": -1.0}, {"kick_eV": 29.7, "outcome": "no damage: the crystal healed", "farthest_move_of_the_struck_atom_Å": 1.94, "most_kinetic_energy_of_another_atom_eV": 11.6, "fs": 494, "steps": 124, "drift_in_energy_as_percent_of_the_kick": -0.8}, {"kick_eV": 35.7, "outcome": "no damage: the crystal healed", "farthest_move_of_the_struck_atom_Å": 2.11, "most_kinetic_energy_of_another_atom_eV": 15.8, "fs": 653, "steps": 166, "drift_in_energy_as_percent_of_the_kick": -1.4}, {"kick_eV": 42.8, "outcome": "no damage: the crystal healed", "farthest_move_of_the_struck_atom_Å": 2.3, "most_kinetic_energy_of_another_atom_eV": 21.2, "fs": 812, "steps": 211, "drift_in_energy_as_percent_of_the_kick": -1.3}, {"kick_eV": 46.9, "outcome": "damage with no empty site (atoms between sites or sharing one: 1 S; atoms on another element's site: 1 W)", "farthest_move_of_the_struck_atom_Å": 3.42, "most_kinetic_energy_of_another_atom_eV": 24.4, "stored_energy_eV": 10.11, "fs": 2120, "steps": 461, "drift_in_energy_as_percent_of_the_kick": -3.2}, {"kick_eV": 51.4, "outcome": "damage (empty sites: 1 W; atoms between sites or sharing one: 1 S and 1 W)", "farthest_move_of_the_struck_atom_Å": 3.53, "most_kinetic_energy_of_another_atom_eV": 28.0, "stored_energy_eV": 12.69, "fs": 1267, "steps": 299, "drift_in_energy_as_percent_of_the_kick": -1.8}], "course_of_the_weakest_damaging_kick_in_r²SCAN": {"kick_eV": 46.9, "columns": ["fs", "the struck atom's distance from its site, Å", "its kinetic energy, eV", "the cell's potential energy, eV"], "rows": [[9.46, 0.65, 41.39, 5.23], [12.92, 0.87, 37.47, 8.38], [18.47, 1.2, 30.28, 13.1], [29.96, 1.72, 8.47, 24.26], [42.38, 1.91, 0.99, 17.69], [62.63, 2.02, 0.51, 30.65], [93.36, 2.1, 0.0, 26.7], [141.7, 1.98, 0.8, 28.88], [210.33, 1.76, 0.24, 33.87], [313.73, 2.13, 1.03, 28.37], [472.98, 2.84, 0.46, 26.0], [706.03, 2.52, 0.12, 23.54], [1057.47, 3.34, 0.07, 19.63], [1583.67, 3.16, 0.11, 15.97]], "highest_potential_energy": {"eV": 34.45, "as_percent_of_the_kick": 73, "fs": 159.3, "the_struck_atom's_distance_from_its_site_Å": 1.95}, "most_kinetic_energy_of_another_atom": {"element": "W", "eV": 24.39, "fs": 42.4}, "closest_approaches_Å": {"S–S": 1.91, "S–W": 1.85, "W–W": 1.67}, "error_of_the_PAW_files_for_two_free_atoms_that_close_as_percent_of_the_kick": {"S–S": -0.2, "S–W": 0.0, "W–W": 1.3}}, "what_it_leaves_in_r²SCAN": {"kick_eV": 46.9, "the_struck_atom_ends": "on another site of its own element, 3.3 Å from its start", "empty_sites": [], "atoms_out_of_place": 2, "those_atoms": [{"atom": "another W (number 6)", "moved_Å": 2.26, "nearest_site": "S", "from_that_site_Å": 0.82, "neighbours_Å": [["S", 2.16], ["W", 2.51], ["S", 2.55], ["W", 2.66], ["S", 2.72], ["S", 2.86], ["S", 2.97]]}, {"atom": "another S (number 111)", "moved_Å": 1.4, "nearest_site": "W", "from_that_site_Å": 1.2, "neighbours_Å": [["W", 2.16], ["S", 2.34], ["S", 2.43], ["W", 2.96], ["W", 3.18]]}], "atoms_that_took_a_like_atom's_site": 1, "stored_energy_eV": 10.11, "stored_as_percent_of_the_kick": 22}, "what_the_weakest_kick_that_empties_a_site_leaves_in_r²SCAN": {"kick_eV": 51.4, "the_struck_atom_ends": "on another site of its own element, 3.2 Å from its start", "empty_sites": [{"element": "W", "from_the_struck_atom's_site_Å": 0.0}], "atoms_out_of_place": 2, "those_atoms": [{"atom": "another W (number 42)", "moved_Å": 2.43, "nearest_site": "S", "from_that_site_Å": 1.04, "from_the_nearest_empty_site_or_its_periodic_image_Å": 7.53, "shares_that_site_with_number": 52, "neighbours_Å": [["S", 2.11], ["S", 2.42], ["S", 2.45], ["W", 2.55], ["W", 2.55], ["W", 3.24], ["S", 3.28], ["S", 3.3]]}, {"atom": "another S (number 52)", "moved_Å": 1.36, "nearest_site": "S", "from_that_site_Å": 1.36, "from_the_nearest_empty_site_or_its_periodic_image_Å": 6.32, "shares_that_site_with_number": 42, "neighbours_Å": [["W", 2.11], ["W", 2.54], ["S", 2.62]]}], "atoms_that_took_a_like_atom's_site": 3, "stored_energy_eV": 12.69, "stored_as_percent_of_the_kick": 25}, "energies_by_method": {"about": "Single points in VASP, without spin, on the r²SCAN structures from the kick of 46.9 eV, each less the perfect cell's energy in the same method. They show how far the methods agree on the energies behind the threshold, and aren't thresholds themselves.", "potential_energy_of_its_highest_frame": {"r²SCAN": {"eV": 34.45}, "PBEsol": {"eV": 32.85, "percent_over_r²SCAN": -4.6}, "RPBE": {"eV": 33.37, "percent_over_r²SCAN": -3.1}, "HSE06": {"eV": 36.33, "percent_over_r²SCAN": 5.4}, "with_other_settings": {"r²SCAN on four k-points": {"eV": 34.44, "percent_over_r²SCAN": 0.0}}, "the_methods_agree_on_its_sign": true}, "energy_stored_in_the_relaxed_damage": {"r²SCAN": {"eV": 10.11}, "PBEsol": {"eV": 9.69, "percent_over_r²SCAN": -4.2}, "RPBE": {"eV": 9.8, "percent_over_r²SCAN": -3.0}, "HSE06": {"eV": 10.81, "percent_over_r²SCAN": 7.0}, "with_other_settings": {"r²SCAN on four k-points": {"eV": 10.14, "percent_over_r²SCAN": 0.3}}, "the_methods_agree_on_its_sign": true}, "spin": "In r²SCAN, a start from parallel moments on the atoms around the damage finds no lower state with spin."}, "projectiles_from_r²SCAN's_threshold_for_any_damage": {"about": "The least energy with which each could hand a free atom of this element 44.8 eV, in one head-on collision. These aren't a real ion's thresholds: it loses energy on its way in and pushes on several atoms at once, but in a compound can hand on more by way of another element's atom.", "ions_eV": {"H": 2070.0, "He": 537.0, "B": 214.0, "F": 132.0, "Ar": 76.4, "As": 54.4, "Xe": 46.1}, "electron_keV": 1510.0}, "doubts": ["Some of these results are doubtful; see the notes after them."], "structures": {"about": "Lengths are in Å, positions are Cartesian, and atoms are counted from 0.", "primitive_cell": {"symbols": ["W", "W", "S", "S", "S", "S"], "cell": [[3.1731, 0.0, 0.0], [-1.5865, 2.748, 0.0], [0.0, 0.0, 12.4532]], "positions": [[0.0, 1.832, 3.1133], [1.5865, 0.916, 9.3399], [0.0, 1.832, 7.7764], [1.5865, 0.916, 4.6768], [1.5865, 0.916, 1.5498], [0.0, 1.832, 10.9034]]}, "struck_atom_of_the_primitive_cell": 0, "supercell_in_primitive_vectors": [[1, 3, -1], [3, 3, 1], [6, 2, 0]], "struck_atom_of_the_supercell": {"number": 0, "starts_at": [0.0, 1.832, 3.113]}, "supercell_after_the_kick_of_46.9_eV": {"symbols": ["W", "W", "S", "S", "S", "S", "W", "W", "S", "S", "S", "S", "W", "W", "S", "S", "S", "S", "W", "W", "S", "S", "S", "S", "W", "W", "S", "S", "S", "S", "W", "W", "S", "S", "S", "S", "W", "W", "S", "S", "S", "S", "W", "W", "S", "S", "S", "S", "W", "W", "S", "S", "S", "S", "W", "W", "S", "S", "S", "S", "W", "W", "S", "S", "S", "S", "W", "W", "S", "S", "S", "S", "W", "W", "S", "S", "S", "S", "W", "W", "S", "S", "S", "S", "W", "W", "S", "S", "S", "S", "W", "W", "S", "S", "S", "S", "W", "W", "S", "S", "S", "S", "W", "W", "S", "S", "S", "S", "W", "W", "S", "S", "S", "S", "W", "W", "S", "S", "S", "S", "W", "W", "S", "S", "S", "S", "W", "W", "S", "S", "S", "S", "W", "W", "S", "S", "S", "S", "W", "W", "S", "S", "S", "S", "W", "W", "S", "S", "S", "S", "W", "W", "S", "S", "S", "S", "W", "W", "S", "S", "S", "S", "W", "W", "S", "S", "S", "S"], "cell": [[-1.5865, 8.2439, -12.4532], [4.7596, 8.2439, 12.4532], [15.8654, 5.4959, 0.0]], "positions": [[1.6, 4.75, 2.85], [1.58, 0.91, 9.33], [-0.01, 1.81, 7.78], [1.78, 0.8, 4.78], [1.59, 0.96, 1.72], [0.0, 1.83, 10.9], [0.37, 4.32, 5.0], [3.16, 3.66, 9.29], [1.53, 4.57, 7.72], [2.98, 3.64, 4.59], [3.2, 3.58, 1.51], [1.58, 4.58, 10.86], [4.73, 4.59, 3.1], [6.34, 3.67, 9.32], [4.76, 4.58, 7.75], [6.31, 3.68, 4.67], [6.35, 3.67, 1.57], [4.74, 4.58, 10.87], [3.24, 7.39, 3.08], [4.75, 6.41, 9.32], [3.17, 7.34, 7.75], [4.77, 6.42, 4.66], [4.79, 6.42, 1.53], [3.16, 7.32, 10.88], [1.63, 10.13, 3.1], [3.17, 9.16, 9.33], [1.59, 10.08, 7.77], [3.23, 9.2, 4.66], [3.24, 9.23, 1.54], [1.59, 10.07, 10.9], [7.93, 4.59, 3.13], [9.51, 3.66, 9.34], [7.93, 4.58, 7.77], [9.51, 3.67, 4.69], [9.53, 3.68, 1.57], [7.92, 4.58, 10.89], [6.37, 7.34, 3.11], [7.92, 6.41, 9.34], [6.35, 7.33, 7.77], [7.93, 6.42, 4.68], [7.95, 6.41, 1.56], [6.33, 7.32, 10.89], [4.82, 10.11, 3.11], [6.34, 9.16, 9.34], [4.76, 10.08, 7.78], [6.39, 9.17, 4.67], [6.4, 9.17, 1.55], [4.75, 10.07, 10.9], [3.22, 12.85, 3.12], [4.76, 11.91, 9.35], [3.17, 12.82, 7.79], [4.82, 11.92, 4.67], [4.81, 11.94, 1.55], [3.17, 12.82, 10.91], [9.54, 7.33, 3.13], [11.1, 6.41, 9.35], [9.51, 7.33, 7.78], [11.08, 6.4, 4.71], [11.11, 6.4, 1.57], [9.51, 7.33, 10.9], [7.99, 10.07, 3.12], [9.51, 9.16, 9.34], [7.93, 10.07, 7.78], [9.58, 9.16, 4.68], [9.59, 9.16, 1.57], [7.93, 10.07, 10.9], [6.42, 12.82, 3.12], [7.93, 11.9, 9.34], [6.34, 12.82, 7.78], [7.99, 11.9, 4.68], [8.0, 11.9, 1.56], [6.35, 12.82, 10.9], [4.82, 15.55, 3.16], [6.35, 14.65, 9.34], [4.75, 15.56, 7.78], [6.43, 14.62, 4.69], [6.4, 14.66, 1.57], [4.76, 15.58, 10.9], [12.68, 7.26, 3.15], [14.27, 6.41, 9.34], [12.68, 7.32, 7.78], [14.19, 6.34, 4.82], [14.35, 6.47, 1.75], [12.69, 7.33, 10.9], [11.19, 10.07, 3.13], [12.69, 9.15, 9.33], [11.1, 10.07, 7.77], [12.83, 9.16, 4.64], [12.79, 9.11, 1.6], [11.11, 10.07, 10.89], [9.58, 12.81, 3.13], [11.1, 11.91, 9.33], [9.52, 12.82, 7.78], [11.17, 11.89, 4.69], [11.18, 11.89, 1.57], [9.52, 12.82, 10.9], [8.01, 15.55, 3.13], [9.52, 14.65, 9.34], [7.93, 15.56, 7.77], [9.58, 14.64, 4.69], [9.58, 14.64, 1.56], [7.94, 15.58, 10.89], [6.43, 18.21, 3.1], [7.93, 17.41, 9.32], [6.34, 18.3, 7.76], [8.02, 17.38, 4.7], [8.02, 17.36, 1.55], [6.35, 18.33, 10.88], [14.43, 10.18, 3.08], [15.85, 9.15, 9.33], [14.28, 10.07, 7.76], [15.87, 7.84, 4.2], [15.91, 9.38, 1.39], [14.27, 10.08, 10.88], [12.74, 12.85, 3.14], [14.28, 11.91, 9.32], [12.68, 12.83, 7.77], [14.38, 11.97, 4.7], [14.3, 12.0, 1.54], [12.7, 12.82, 10.89], [11.15, 15.58, 3.13], [12.69, 14.66, 9.34], [11.1, 15.57, 7.78], [12.74, 14.68, 4.69], [12.72, 14.67, 1.57], [11.1, 15.57, 10.9], [9.56, 18.32, 3.12], [11.1, 17.41, 9.33], [9.52, 18.32, 7.77], [11.14, 17.41, 4.69], [11.14, 17.41, 1.56], [9.51, 18.33, 10.89], [15.89, 12.93, 3.07], [17.44, 11.91, 9.3], [15.85, 12.84, 7.76], [17.48, 12.02, 4.64], [17.5, 12.13, 1.46], [15.87, 12.82, 10.88], [14.31, 15.62, 3.12], [15.86, 14.66, 9.33], [14.27, 15.58, 7.78], [15.91, 14.73, 4.66], [15.89, 14.76, 1.53], [14.28, 15.57, 10.9], [12.72, 18.34, 3.13], [14.28, 17.4, 9.34], [12.69, 18.32, 7.78], [14.31, 17.43, 4.69], [14.3, 17.44, 1.56], [12.69, 18.32, 10.9], [15.89, 18.34, 3.13], [17.45, 17.4, 9.34], [15.86, 18.32, 7.79], [17.49, 17.43, 4.68], [17.49, 17.46, 1.55], [15.86, 18.32, 10.91], [14.28, 21.07, 3.14], [15.86, 20.15, 9.35], [14.28, 21.07, 7.79], [15.87, 20.14, 4.71], [15.9, 20.18, 1.59], [14.27, 21.07, 10.91], [17.48, 21.07, 3.18], [19.04, 20.15, 9.35], [17.45, 21.06, 7.79], [19.09, 20.15, 4.71], [19.07, 20.2, 1.59], [17.45, 21.07, 10.91]]}}, "notes_on_the_results": {"doubts": ["At 46.9 eV the total energy drifted by -1.5 eV, or 3% of the kick.", "At 51.4 eV the interstitial went so far that it ends nearer a periodic image of its vacancy than the vacancy itself.", "At 46.9 eV a site of W is filled only by an atom of S that is 0.50 bonds from it, and could also be called empty, so the threshold for a vacancy may rest on our rule for an empty site."]}, "run_times": ["r²SCAN+rVV10 relaxation of the crystal's own cell in VASP (6 atoms): 355 s on 16 vCPUs (AMD EPYC).", "r²SCAN relaxation in VASP (168 atoms): 772 s on 32 vCPUs (AMD EPYC).", "a leg of a r²SCAN trajectory in VASP, 16 runs (168 atoms): 634 to 7,732 s each on 32 vCPUs (AMD EPYC, Intel Xeon).", "r²SCAN relaxation after a trajectory, in VASP, 2 runs (168 atoms): 916 to 2,173 s each on 32 vCPUs (AMD EPYC, Intel Xeon).", "single points in VASP (r²SCAN, PBEsol, RPBE), 3 runs (168 atoms): 238 to 385 s each on 32 vCPUs (AMD EPYC, Intel Xeon).", "single point in VASP (r²SCAN), 4 runs (168 atoms): 368 to 2,055 s each on 32 vCPUs (Intel Xeon).", "single points in VASP (r²SCAN, HSE06), 3 runs (168 atoms): 3,756 to 4,915 s each on 32 vCPUs (AMD EPYC, Intel Xeon).", "r²SCAN single point in VASP, with Bader's charges by critic2 (168 atoms): 196 s on 32 vCPUs (Intel Xeon)."]}